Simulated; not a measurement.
{"formula": "K3YbV2O8", "space_group": "P-3m1", "property": "band gap", "method": {"name": "HSE06, without phonons or spin–orbit coupling", "program": "dft", "known_error": "We have no test on such magnets, and in our tests on 44 magnetic insulators of 3d metals HSE06 missed the measured gap by 0.7 eV on average."}, "notes": ["The least direct gap is taken within one spin.", "HSE06's band edges were sought on its k-mesh, at points where the ground state's bands lie at or near their edges, and where its own levels pointed to a narrower gap. So a place that symmetry doesn't fix is usually taken from those bands, and is only rough.", "Spin–orbit coupling, which is left out, splits a partly filled f shell, and may change this gap markedly.", "Coordinates of k are in the reciprocal axes of the conventional cell.", "The remaining notes are on the crystal's structure and ground state.", "r²SCAN binds trivalent Yb too weakly, by about 0.6 eV for each Yb atom beyond its usual error, and divalent YbCl₂ by 0.4, in our tests against measurement. It also puts Yb's filled 4f levels too high, which narrows the gap of a compound of divalent Yb or closes it.", "r²SCAN can choose the wrong magnetic order, or give one to a crystal that really has none."], "caution": "The crystal's structure or ground state is in some doubt; see the notes after the results.", "values": {"band_gap_eV": 4.81, "gap_type": "indirect, but nearly direct", "valence_top_at": "M", "conduction_bottom_at": "near k = (0.17, 0.17, 0)", "least_direct_gap_eV": 4.83, "least_direct_gap_at": "M", "band_gap_with_spin_orbit_eV": null}, "structure": {"cell": {"a": 5.884, "c": 7.486}, "sites": [["K", "1a", 0, 0, 0], ["K", "2d", "1/3", "2/3", 0.3182], ["Yb", "1b", 0, 0, 0.5], ["V", "2d", "1/3", "2/3", 0.7575], ["O", "2d", "1/3", "2/3", 0.9772], ["O", "6i", 0.1741, 0.8259, 0.6755]], "relaxed_in": "r²SCAN", "starting_structure": "a calculated one from the Materials Project"}, "ground_state": {"method": "r²SCAN", "program": "dft", "energy_above_hull_meV_per_atom": 0, "band_gap_eV": 1.0, "band_gap_with_spin_orbit_eV": 0.73, "magnetic_order": "ferromagnetic", "kind_of_order_is_decided_in_this_method": false}, "notes_on_the_results": {"notes": ["Both edges belong to the minority spin.", "HSE06 with spin–orbit coupling isn't set up here for magnets. The change that the coupling makes in r²SCAN would leave a gap of 4.54 eV, but what it does to this partly filled shell there needn't hold in HSE06.", "The remaining notes are on the crystal's structure and ground state.", "The magnetic order is undecided, since the runs disagree on how the lowest states rank.", "The magnetic order is in doubt, since the runs that ranked the orders may have filled the orbitals differently.", "An earlier run with moments ended about 22 meV per atom below the ground state that is given, in a state of the electrons that the final runs didn't find again. So the crystal's energy is probably too high by about that, and the differences between its magnetic orders are in doubt."]}, "run_times": {"this_property": ["HSE06 single point with band energies (14 atoms, 36 k-points, bands at 3 k-points, spin-polarised): 93 s on 16 vCPUs (AMD EPYC)."]}}